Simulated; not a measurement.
{"formula": "Ba2Ta2TeO10", "space_group": "Pbca", "property": "band gap under pressure", "method": {"name": "r²SCAN, from cells of slightly less and more volume with the shape and atoms relaxed, at 0 K", "program": "dft", "known_error": "In our tests of r²SCAN on nine mostly stiff crystals without moments, the gap's dE/d ln V was on average 1.0 eV from the measured one and its dE/dP 7 meV per GPa, though a soft crystal's error per GPa can be many times that."}, "notes": ["The slopes leave out spin–orbit coupling, which can change them.", "The remaining notes are on the crystal's structure and ground state.", "In a wide-gap oxide of Ti, V, Nb, Ta, Mo or W, the gap in r²SCAN is typically 0 to 15% below the measured edge of absorption, by our tests."], "structure": {"cell": {"a": 7.225, "b": 12.56, "c": 9.973}, "sites": [["Ba", "8c", 0.0132, 0.1424, 0.3899], ["Ta", "8c", 0.2031, 0.1042, 0.7546], ["Te", "4a", 0, 0, 0], ["O", "8c", 0.0552, 0.5829, 0.8305], ["O", "8c", 0.081, 0.1376, 0.9318], ["O", "8c", 0.122, 0.5541, 0.3461], ["O", "8c", 0.2199, 0.2421, 0.7045], ["O", "8c", 0.2327, 0.5151, 0.595]], "relaxed_in": "r²SCAN", "starting_structure": "a guess, made by putting other elements into another crystal's structure, and relaxing or resizing it with learned potentials"}, "values": {"gap_slope_with_pressure_meV_per_GPa": 36.7, "gap_slope_with_log_volume_eV": -3.04, "least_direct_gap_slope_with_log_volume_eV": -3.17, "hydrostatic_bulk_modulus_GPa": 82.9}, "ground_state": {"method": "r²SCAN", "program": "dft", "energy_above_hull_meV_per_atom": 0, "band_gap_eV": 3.96, "band_gap_with_spin_orbit_eV": 3.96, "magnetic_order": "none"}, "notes_on_the_results": {"notes": ["With 2% less and more volume (steps of 0.02 in ln V), and the shape and atoms relaxed, the pressure changes by +1.74 and −1.57 GPa, which is a bulk modulus of 82.9 GPa. Each 1% of volume changes a by 0.19%, b by 0.49% and c by 0.32%.", "The r²SCAN gap changes by +62 meV when squeezed and by −60 meV when stretched, so dE/d ln V is −3.04 eV and dE/dP is 36.7 meV per GPa.", "The least direct gap changes by +64 meV when squeezed and by −62 meV when stretched, so its dE/d ln V is −3.17 eV and its dE/dP is 38.2 meV per GPa."]}, "run_times": {"this_property": ["r²SCAN relaxation in a fixed cell, 6 runs (60 atoms, 54 k-points): from 56 s (2 steps) to 4.6 min (6 steps) on 16 vCPUs (Intel Xeon), summing to 12 min.", "r²SCAN single point with band energies, 3 runs (60 atoms, 12 k-points, bands at 22 k-points): 29 to 37 s each on 16 vCPUs (Intel Xeon), summing to 1.7 min.", "Together these used 3.7 vCPU-hours."]}}